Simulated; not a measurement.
{"formula": "Cs2CdPH", "space_group": "P2_1/m", "property": "relaxed structure and formation energy", "method": {"name": "r²SCAN+rVV10", "program": "dft"}, "notes": ["A learned potential took the relaxation's first steps, and DFT finished it. No distortion of lower symmetry was looked for, except any that an order of spins or orbitals brings, so the crystal may be unstable against one.", "The hull is built from a list of measured and predicted phases of these elements, in the same method. Most of those were relaxed by a learned potential and then loosely by DFT, which in a few left the potential's cell as it was.", "The formation energy leaves out zero-point energy, which matters with so much hydrogen.", "A label such as Cs1 counts that element's sites, in the structure's order.", "The formation energy is relative to bcc Cs, hcp Cd, black P (measured enthalpies usually start from red P or else from white P, which lies higher) and H₂ molecules.", "Our list of phases has no other structure of this formula, so none was compared.", "The gap in r²SCAN+rVV10 is typically 20 to 30% too narrow, by our tests."], "values": {"formation_energy_eV_per_atom": -0.383, "energy_above_hull_meV_per_atom": 32, "cohesive_energy_eV_per_atom": 2.14, "band_gap_eV": 1.87, "gap_is_direct": false, "least_direct_gap_eV": 1.89, "density_g_per_cm3": 4.27, "volume_Å3_per_atom": 31.88, "magnetic_order": "none", "dimensions_of_bonding": 3, "is_polar": false, "nearest_neighbours_Å": {"Cd–H": 1.88, "Cd–P": 2.52, "Cs–H": 3.05}, "neighbours": {"Cs1": "2 H at 3.20 Å (86° apart), 3 Cd (1 at 3.65 and 2 at 3.80 Å) and 3 P (2 at 3.68 and 1 at 3.84 Å) [1 more P at 4.12 Å]", "Cs2": "3 H (1 at 3.05 and 2 at 3.25 Å), 3 Cd (1 at 3.66 and 2 at 3.76 Å) and 3 P (2 at 3.67 and 1 at 3.86 Å)", "Cd": "1 H at 1.88 Å and 2 P at 2.52 Å (P–Cd–P 121°) [CdHP₂ trigonal plane]", "P": "2 Cd at 2.52 Å (121° apart) and 6 Cs at 3.67 to 3.86 Å", "H": "1 Cd at 1.88 Å and 5 Cs (1 at 3.05, 2 at 3.20 and 2 at 3.25 Å)"}, "lowest_mixture_of_other_formulas": [{"formula": "CsCdP", "space_group": "P4/nmm", "share_of_atoms": 0.6, "formation_energy_eV_per_atom": -0.491, "structure_is_from": "OQMD"}, {"formula": "CsH", "space_group": "Pm-3m", "share_of_atoms": 0.4, "formation_energy_eV_per_atom": -0.3, "structure_is_from": "the Materials Project"}], "energy_above_that_mixture_meV_per_atom": 32}, "structure": {"cell": {"a": 7.664, "b": 4.372, "c": 10.094, "beta": 109.47}, "sites": [["Cs", "2e", 0.1685, 0.25, 0.4034], ["Cs", "2e", 0.2168, 0.25, 0.9465], ["Cd", "2e", 0.5347, 0.25, 0.7448], ["P", "2e", 0.6374, 0.25, 0.289], ["H", "2e", 0.7953, 0.25, 0.8182]], "relaxed_in": "r²SCAN+rVV10", "before_relaxation": {"source": "a calculated one from the Alexandria database", "space_group": "P2_1/m", "cell": {"a": 7.766, "b": 4.426, "c": 10.526, "beta": 110.15}, "sites": [["Cs", "2e", 0.179, 0.25, 0.4071], ["Cs", "2e", 0.2202, 0.25, 0.9464], ["Cd", "2e", 0.5321, 0.25, 0.7491], ["P", "2e", 0.6419, 0.25, 0.286], ["H", "2e", 0.7944, 0.25, 0.8185]]}}, "notes_on_the_results": {"notes": ["Through its 2 P and 1 H, Cd shares corners with 2 Cd (Cd–P–Cd 121°). That count leaves out Cs.", "The CsH in the mixture lies 7 meV per atom below a measured form, which is in space group Fm-3m (COD 9008622).", "No moments survive from a start with parallel spins.", "The band gap is indirect, from a point near k = (0.43, 0.42, 0.17) to a point near k = (0.5, 0.46, −0.5). At their nearest, the two edges' k-points lie 0.25 Å⁻¹ apart. The least direct gap lies at a point near k = (0.5, 0.46, −0.5). Here k is in the reciprocal axes of the conventional cell."], "on_the_method": {"known_error": "On compounds with a large volume per atom in our tests, it missed measured formation enthalpies by 0.06 eV per atom and volumes by 1.7% on average. Its competing phases and elements may have used any of our builds. Put on one zero, their energies agreed within 0.13 meV per atom in nine of ten, but about one magnetic run in fifty ended in another state."}}, "run_times": {"relaxation_and_ground_state": ["The learned potential PET-MAD, first guess at the structure, which DFT may not use (10 atoms): 11 s on 4 vCPUs (AMD EPYC).", "r²SCAN+rVV10 single point (10 atoms, 36 k-points, spin-polarised): 22 s on 4 vCPUs (Intel Xeon).", "r²SCAN+rVV10 single point (10 atoms, 120 k-points): 6 s on 16 vCPUs (AMD EPYC).", "r²SCAN+rVV10 relaxation (10 atoms, 36 k-points, 6 steps): 13 s on 16 vCPUs (Intel Xeon).", "r²SCAN+rVV10 single point with band energies, 3 runs (10 atoms, 36 k-points): from 8 s (bands at 65 k-points) to 9 s (bands at 47 k-points) on 16 vCPUs (Intel Xeon), summing to 26 s.", "Together these used 14 vCPU-minutes."]}}